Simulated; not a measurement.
{"formula": "KTlGa2I4", "space_group": "P2/m", "property": "band gap", "method": {"name": "HSE06, without phonons or spin–orbit coupling, but for the values that name the coupling", "program": "dft", "known_error": "In our tests on ten halides of Tl or Pb, HSE06 without spin–orbit coupling missed the measured gap by 0.3 eV on average, either way."}, "notes": ["The change that spin–orbit coupling makes to the gap is from HSE06 made self-consistent with it.", "In our tests on five halides of Tl or Pb, HSE06's gap with the coupling was 0.4 to 1.0 eV narrower than the measured one.", "Coordinates of k are in the reciprocal axes of the conventional cell."], "values": {"band_gap_eV": 2.38, "gap_type": "direct", "valence_top_at": "zone-boundary point k = (0.5, 0.5, −0.5)", "conduction_bottom_at": "zone-boundary point k = (0.5, 0.5, −0.5)", "least_direct_gap_eV": 2.38, "band_gap_with_spin_orbit_eV": 2.13, "least_direct_gap_with_spin_orbit_eV": 2.13}, "structure": {"cell": {"a": 8.247, "b": 4.755, "c": 8.322, "beta": 109.23}, "sites": [["K", "1a", 0, 0, 0], ["Tl", "1e", 0.5, 0.5, 0], ["Ga", "1f", 0, 0.5, 0.5], ["Ga", "1g", 0.5, 0, 0.5], ["I", "2m", 0.2423, 0, 0.7312], ["I", "2n", 0.2547, 0.5, 0.2681]], "relaxed_in": "r²SCAN+rVV10", "starting_structure": "a calculated one from the Alexandria database"}, "ground_state": {"method": "r²SCAN+rVV10", "program": "dft", "energy_above_hull_meV_per_atom": 108, "band_gap_eV": 2.05, "band_gap_with_spin_orbit_eV": 1.81, "magnetic_order": "none"}, "run_times": {"this_property": ["HSE06 single point with band energies (8 atoms, 45 k-points, bands at 3 k-points): 30 s on 16 vCPUs (Intel Xeon).", "HSE06 single point (8 atoms, 12 k-points): 6 s on 16 vCPUs (AMD EPYC).", "HSE06+SOC single point (8 atoms, 12 k-points): 56 s on 16 vCPUs (Intel Xeon).", "Together these used 25 vCPU-minutes."]}}